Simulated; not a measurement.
{"formula": "MgPtIrO6", "space_group": "P-31c", "property": "Bader charges", "method": {"name": "r²SCAN, with Bader's analysis of the density", "program": "our DFT code", "known_error": "In our tests on over 100 crystals, our DFT code's and VASP's mean charges of an element differed by 0.01 e in the median, and by about 0.3 e at most, in perchlorates, where our DFT code's match a calculation with all the electrons."}, "notes": ["A Bader charge is not an oxidation state: in a salt it's usually smaller, and in an alloy it also counts how the atoms share the space.", "Our own script averages the atoms' charges, and gives any maximum of the density on a bond between two like atoms of a non-metal or metalloid to those atoms.", "The values leave out spin–orbit coupling.", "The remaining notes are on the crystal's structure and ground state.", "The ground state's band edges weren't searched for again with spin–orbit coupling, so its gap with that may be too wide. The ground state's two gaps alone don't show whether spin–orbit coupling has inverted the bands.", "With spin–orbit coupling a gap in r²SCAN is usually too narrow, unless the bands are inverted, so it needn't be nearer the real one than the gap without.", "The magnetic orders were compared without spin–orbit coupling, which is strong on Ir, and can change which is lowest.", "r²SCAN can choose the wrong magnetic order, or give one to a crystal that really has none."], "caution": "The crystal's structure or ground state is in some doubt; see the notes after the results.", "structure": {"cell": {"a": 5.107, "c": 8.853}, "sites": [["Mg", "2b", 0, 0, 0], ["Pt", "2c", "1/3", "2/3", 0.25], ["Ir", "2d", "2/3", "1/3", 0.25], ["O", "12i", 0.009, 0.3536, 0.6313]], "relaxed_in": "r²SCAN", "starting_structure": "a calculated one from the Alexandria database"}, "values": {"mean_charges_e": {"Mg": 1.78, "Pt": 1.7, "Ir": 2.22, "O": -0.95}, "mean_basin_volumes_Å3": {"Mg": 5.0, "Pt": 12.2, "Ir": 10.7, "O": 12.0}}, "ground_state": {"method": "r²SCAN", "program": "our DFT code", "energy_above_hull_meV_per_atom": 75, "magnetic_order": "antiferromagnetic", "kind_of_order_is_decided_in_this_method": false}, "notes_on_the_results": {"notes": ["The remaining notes are on the crystal's structure and ground state.", "The magnetic order is undecided, since the states that were compared may fill their orbitals differently.", "In its magnetic order, a distortion strains the crystal by up to 0.3%, which is averaged out in the structure that is given.", "Without a U, the gap in r²SCAN of a compound with moments on an open d shell can be several times too narrow."]}, "run_times": {"this_property": ["Our DFT code, r²SCAN single point with Bader charges (36 atoms, 300 k-points, spin-polarised): 98 s on 16 vCPUs (AMD EPYC)."]}}